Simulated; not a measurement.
{"formula": "Y4Sb3Te", "space_group": "Pm-3m", "property": "Mössbauer parameters", "of": {"nucleus": "121Sb"}, "method": {"name": "r²SCAN+rVV10", "program": "dft", "known_error": "In our tests its isomer shifts missed 16 measured ones by 0.5 mm/s on average, and its quadrupole couplings missed 83 measured ones of various elements, three of them Sb's, by 10% in the median."}, "notes": ["The parameters are for atoms at rest. Velocities are for the γ ray of 37.13 keV. The coupling is eQVzz, for the ground level's tabulated quadrupole moment Q of −543 mb (Stone, IAEA, INDC(NDS)-0833, 2021).", "The isomer shift is against InSb, from the density at the nucleus by a straight line that is fitted to the measured shifts of 16 sites. In our tests that line put InSb itself at +0.47 mm/s, and not at zero. How well it ranks similar crystals hasn't been tested.", "Spin–orbit coupling is left out, which can move the gradients at and beside Sb and Te. In our tests it moved some heavy elements' by next to nothing, and Bi's in Bi₂Se₃ by over half."], "values": {"sites": {"Sb": {"isomer_shift_mm_per_s": 1.6, "quadrupole_coupling_mm_per_s": 0.85, "Vzz_1e21_V_per_m2": -1.94, "asymmetry": 0, "Vzz_axis": "along ⟨100⟩ (towards a neighbouring Y)"}}}, "structure": {"cell": {"a": 6.169}, "sites": [["Y", "1a", 0, 0, 0], ["Y", "3c", 0, 0.5, 0.5], ["Sb", "3d", 0.5, 0, 0], ["Te", "1b", 0.5, 0.5, 0.5]], "relaxed_in": "r²SCAN+rVV10", "starting_structure": "a calculated one from the Alexandria database"}, "ground_state": {"method": "r²SCAN+rVV10", "program": "dft", "energy_above_hull_meV_per_atom": 6, "magnetic_order": "none"}, "notes_on_the_results": {"notes": ["By Löwdin's projections, Sb's valence shell holds 1.52 s and 4.03 p electrons, of which the p orbital along the axis of Vzz holds 1.35 electrons, and the two across it 1.34 each on average. These counts move charge from anions to cations, so they compare only between sites with like neighbours, and to about 0.03 electron. In our tests an imbalance of under 0.2 electron followed the gradient poorly. In a few test crystals an s electron was worth about −19 mm/s of shift, and a p electron +1."]}, "run_times": {"this_property": ["r²SCAN+rVV10 single point with electric field gradients (8 atoms, 13×13×13 k-mesh): 13 s on 16 vCPUs (Intel Xeon).", "r²SCAN+rVV10 single point with electric field gradients (8 atoms, 864 k-points): 28 s on 4 vCPUs (Intel Xeon).", "r²SCAN+rVV10 single point (8 atoms, 500 k-points): 27 s on 4 vCPUs (Intel Xeon).", "Together these used 7.1 vCPU-minutes."]}}